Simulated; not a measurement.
{"formula": "MoNiIr", "space_group": "Imm2", "property": "plasma frequency and Fermi velocity", "method": {"name": "r²SCAN", "program": "The DFT code and BoltzTraP2 26.3.1", "known_error": "In our tests on 28 metals, its plasma frequencies missed the measured ones by 13% in the median and were mostly too high, most of all in the magnets Fe and FeSn, at 1.7 and 2.6 times the measured."}, "notes": ["BoltzTraP2 interpolated the bands from 795 irreducible k-points. The sums over the Fermi surface are at 300 K, without spin–orbit coupling. The plasma frequency is Drude's, unscreened. All electrons are taken to have one mean free path λ, which isn't calculated. Correlations that make electrons heavier are left out."], "values": {"plasma_frequency_eV": 5.65, "rms_fermi_velocity_1e5_m_per_s": 4.86, "resistivity_times_mean_free_path_1e-16_ohm_m2": 7.89, "lowest_plasma_frequency_eV": 3.74, "highest_plasma_frequency_eV": 7.4, "resistivity_times_mean_free_path_along_best_axis_1e-16_ohm_m2": 4.66, "resistivity_times_mean_free_path_along_worst_axis_1e-16_ohm_m2": 19.1}, "structure": {"cell": {"a": 2.708, "b": 3.738, "c": 7.957}, "sites": [["Mo", "2a", 0, 0, 0], ["Ni", "2a", 0, 0, 0.3339], ["Ir", "2a", 0, 0, 0.6701]], "relaxed_in": "r²SCAN", "starting_structure": "a calculated one from the Alexandria database"}, "ground_state": {"method": "r²SCAN", "program": "dft", "energy_above_hull_meV_per_atom": 37, "magnetic_order": "none"}, "notes_on_the_results": {"notes": ["The plasma frequency is 7.40 eV along a, 5.20 along b and 3.74 along c, with a root mean square of 5.65. On their own k-mesh, these sums have 0.69 states per eV and atom at the Fermi level.", "The resistivity times λ is 4.66 × 10⁻¹⁶ Ω m² along a, 8.84 along b and 19.1 along c, with a harmonic mean of 7.89."]}, "run_times": {"this_property": ["r²SCAN single point with band energies, 3 runs (3 atoms, 1,125 k-points): from 10 s (bands at 320 k-points) to 15 s (bands at 795 k-points) on 4 vCPUs (AMD EPYC), summing to 36 s.", "BoltzTraP2, band interpolation and Boltzmann transport, 2 runs (3 atoms, 4 bands): 9 s (308 irreducible k-points) and 10 s (795 irreducible k-points) on 4 vCPUs (Intel Xeon).", "Together these used 3.7 vCPU-minutes."]}}